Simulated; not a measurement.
{"material": "amorphous Zr₀.₆Y₀.₄O₁.₈ on GaN", "family": "amorphous insulators on GaN and silicon carbide", "design": {"channel": "GaN", "host": "Zr", "guest": "Y", "share": 0.4, "nitrogen": 0}, "what": "one cell of amorphous Zr₀.₆Y₀.₄O₁.₈", "formula": "Y14Zr21O63", "method": "Quenched from the melt with the learned potential PET-MAD, which also gave the vibrations, and relaxed with its cell in r²SCAN (our DFT code). The gap with vibrations is from one snapshot, so its difference from the gap at rest is noisy. A gap is at Γ. It passes over one filled level for every 20 anions, and up to as many empty ones that are spread over fewer than ten atoms. The optical permittivity is from r²SCAN in VASP.", "check_against_measurements": {"summary": "Barriers for holes were compared with 18 photoemission values from three groups, mostly of simple oxides on GaN. A change of insulator within one group's values was 0.63 eV off, against 1.03 eV for predicting no change, but among the metal oxides alone it was hardly better than predicting no change. Barriers for electrons failed the same check (1.6 eV off, no better than no change), and oxynitrides, the interface's own dipole and the other properties are unchecked.", "properties": {"barrier for holes": {"bar": "missed, with an error in a change of 0.63 eV, where 0.5 was allowed and predicting no change gives 1.03", "least_change_taken_as_resolved": "0.65 eV"}}, "failed": {"barrier for electrons": "an error in a change of 1.63 eV, against a bar of 0.50 and 1.60 for predicting no change"}}, "caveats": ["The hybrid's gaps of these glasses can miss those of real films by about 2 eV either way. Silica's is 9.9 eV against a measured 8.9 (Afanas'ev and Stesmans, 2000), and MgO's barriers on GaN are 2.3 eV for holes and 0.1 for electrons, against a measured 1.2 and 2.8 (Supardan and colleagues, 2019)."], "caution": "Some of these results are doubtful; see the notes after them.", "quench_ps": 13.8, "partly_crystallised": false, "density_g_cm3": 5.189, "optical_permittivity_zz": 4.188, "gap_ev": {"r2scan": 4.233, "hse06": 5.307, "dielectric_dependent_pbe0": 5.967, "dielectric_dependent_pbe0_with_vibrations": 5.675}, "cations": {"Y": {"anions_around": 6.643, "median_bond_angstrom": 2.296}, "Zr": {"anions_around": 6.286, "median_bond_angstrom": 2.116}}, "largest_force_left_ev_angstrom": 0.036, "structure_from_learned_potential": {"lattice_angstrom": [[11.028, 0.0, 0.0], [0.0, 11.028, 0.0], [0.0, 0.0, 11.028]], "sites_fractional": [["Y", 0.9122, 0.5427, 0.0745], ["Y", 0.1778, 0.1589, 0.922], ["Y", 0.9499, 0.8528, 0.8774], ["Zr", 0.9739, 0.1463, 0.1349], ["Zr", 0.3544, 0.6435, 0.2318], ["O", 0.1349, 0.6931, 0.1292], ["O", 0.3219, 0.0386, 0.8228], ["Y", 0.8598, 0.8839, 0.224], ["O", 0.0298, 0.1685, 0.4985], ["O", 0.0146, 0.8429, 0.3725], ["O", 0.5843, 0.2758, 0.1953], ["O", 0.7049, 0.7731, 0.6046], ["O", 0.07, 0.2489, 0.2672], ["Y", 0.5151, 0.4608, 0.4592], ["O", 0.2817, 0.2799, 0.0565], ["O", 0.9062, 0.5129, 0.7243], ["O", 0.2374, 0.5398, 0.3131], ["O", 0.5487, 0.4868, 0.959], ["Zr", 0.3789, 0.4078, 0.9515], ["O", 0.7933, 0.2706, 0.4439], ["Zr", 0.9779, 0.3794, 0.8305], ["O", 0.163, 0.848, 0.9369], ["Y", 0.2173, 0.8903, 0.1221], ["O", 0.8439, 0.6873, 0.1993], ["Zr", 0.047, 0.6197, 0.6504], ["O", 0.6839, 0.6043, 0.4096], ["Zr", 0.2037, 0.9113, 0.7561], ["Zr", 0.4239, 0.1921, 0.1733], ["O", 0.7308, 0.4734, 0.1478], ["O", 0.6762, 0.1996, 0.879], ["O", 0.7429, 0.8692, 0.3793], ["O", 0.0921, 0.4695, 0.985], ["O", 0.5064, 0.7464, 0.7865], ["O", 0.4717, 0.6566, 0.5067], ["O", 0.9814, 0.6706, 0.9328], ["Zr", 0.6778, 0.3381, 0.0249], ["Zr", 0.452, 0.0901, 0.4848], ["O", 0.13, 0.0624, 0.0987], ["O", 0.3837, 0.7688, 0.065], ["O", 0.1743, 0.7198, 0.7597], ["Zr", 0.5918, 0.7842, 0.4535], ["O", 0.9979, 0.4764, 0.2443], ["O", 0.9472, 0.5623, 0.4893], ["O", 0.0063, 0.2416, 0.9762], ["Zr", 0.1645, 0.6431, 0.9517], ["Y", 0.7002, 0.1526, 0.2983], ["Zr", 0.667, 0.6203, 0.2238], ["Zr", 0.5203, 0.8994, 0.1407], ["O", 0.0836, 0.9498, 0.5967], ["O", 0.8154, 0.0541, 0.6068], ["Y", 0.6143, 0.908, 0.7251], ["O", 0.4992, 0.5349, 0.2652], ["O", 0.1036, 0.2483, 0.7492], ["O", 0.3829, 0.018, 0.1079], ["O", 0.3143, 0.1962, 0.5591], ["O", 0.3089, 0.861, 0.6128], ["Zr", 0.4813, 0.1447, 0.8422], ["Zr", 0.7356, 0.0495, 0.9718], ["O", 0.165, 0.6844, 0.5168], ["O", 0.5301, 0.9343, 0.5371], ["O", 0.4941, 0.2575, 0.9945], ["O", 0.1515, 0.3642, 0.4905], ["O", 0.776, 0.9337, 0.8352], ["O", 0.829, 0.4123, 0.9415], ["Y", 0.8799, 0.8817, 0.529], ["Zr", 0.9829, 0.1222, 0.6635], ["Zr", 0.2448, 0.349, 0.649], ["O", 0.2753, 0.0281, 0.403], ["O", 0.9026, 0.9758, 0.0407], ["O", 0.3772, 0.4616, 0.6058], ["O", 0.262, 0.7957, 0.3043], ["O", 0.8704, 0.267, 0.7078], ["O", 0.0552, 0.0189, 0.8101], ["O", 0.3182, 0.5294, 0.0823], ["O", 0.5671, 0.2281, 0.4648], ["O", 0.3219, 0.2716, 0.2986], ["O", 0.9345, 0.7598, 0.6796], ["Zr", 0.4926, 0.667, 0.9447], ["Y", 0.0662, 0.6471, 0.3311], ["Y", 0.9625, 0.3652, 0.4127], ["Zr", 0.1946, 0.868, 0.4656], ["O", 0.345, 0.2888, 0.8119], ["O", 0.6177, 0.7312, 0.066], ["O", 0.5558, 0.1221, 0.6778], ["O", 0.5099, 0.0601, 0.3005], ["O", 0.7867, 0.1992, 0.0957], ["O", 0.8854, 0.0727, 0.2783], ["Y", 0.7714, 0.5807, 0.5983], ["Y", 0.3492, 0.6557, 0.6606], ["O", 0.52, 0.776, 0.2767], ["Y", 0.1776, 0.4038, 0.1789], ["O", 0.1386, 0.48, 0.7371], ["Zr", 0.7104, 0.2411, 0.6045], ["Zr", 0.1892, 0.1935, 0.4096], ["O", 0.6813, 0.9794, 0.1406], ["O", 0.5571, 0.9916, 0.9226], ["O", 0.3409, 0.577, 0.862], ["O", 0.657, 0.4175, 0.6068]]}, "structure_after_r2scan": {"lattice_angstrom": [[11.092, 0.039, -0.195], [0.039, 11.053, 0.217], [-0.195, 0.217, 10.889]], "sites_fractional": [["Y", 0.9096, 0.5417, 0.0734], ["Y", 0.1771, 0.1553, 0.9243], ["Y", 0.9495, 0.8578, 0.8818], ["Zr", 0.9747, 0.1439, 0.1363], ["Zr", 0.3555, 0.6453, 0.2307], ["O", 0.1564, 0.6907, 0.1386], ["O", 0.3173, 0.0355, 0.8274], ["Y", 0.8608, 0.88, 0.2259], ["O", 0.0229, 0.1782, 0.4943], ["O", 0.0162, 0.8373, 0.3735], ["O", 0.5876, 0.2725, 0.1967], ["O", 0.7089, 0.7753, 0.6018], ["O", 0.065, 0.2521, 0.2615], ["Y", 0.5099, 0.4602, 0.4603], ["O", 0.279, 0.2788, 0.0573], ["O", 0.9051, 0.5299, 0.7396], ["O", 0.252, 0.5365, 0.3207], ["O", 0.547, 0.4763, 0.9588], ["Zr", 0.3768, 0.3994, 0.951], ["O", 0.7841, 0.271, 0.4406], ["Zr", 0.9771, 0.3798, 0.8319], ["O", 0.1603, 0.8495, 0.9398], ["Y", 0.2247, 0.8913, 0.1248], ["O", 0.8404, 0.6873, 0.195], ["Zr", 0.0457, 0.6262, 0.6577], ["O", 0.687, 0.6133, 0.4065], ["Zr", 0.2, 0.9106, 0.757], ["Zr", 0.428, 0.1879, 0.1808], ["O", 0.7332, 0.4687, 0.1502], ["O", 0.6695, 0.1987, 0.8724], ["O", 0.7414, 0.8855, 0.379], ["O", 0.0892, 0.4713, 0.9878], ["O", 0.5061, 0.7384, 0.7799], ["O", 0.473, 0.6609, 0.5002], ["O", 0.9868, 0.6781, 0.9464], ["Zr", 0.6774, 0.3368, 0.0264], ["Zr", 0.4489, 0.0966, 0.4924], ["O", 0.1307, 0.0595, 0.1046], ["O", 0.3823, 0.7632, 0.0504], ["O", 0.1794, 0.7179, 0.7665], ["Zr", 0.5918, 0.7898, 0.4444], ["O", 0.0062, 0.4825, 0.2471], ["O", 0.9497, 0.5615, 0.4963], ["O", 0.0048, 0.2378, 0.9717], ["Zr", 0.1698, 0.6431, 0.9587], ["Y", 0.7067, 0.1413, 0.2998], ["Zr", 0.6678, 0.617, 0.2199], ["Zr", 0.5253, 0.8895, 0.1057], ["O", 0.0858, 0.96, 0.5908], ["O", 0.8134, 0.0626, 0.6069], ["Y", 0.6121, 0.9014, 0.7222], ["O", 0.5022, 0.5348, 0.2611], ["O", 0.1031, 0.2493, 0.7489], ["O", 0.39, 0.0139, 0.1102], ["O", 0.3047, 0.193, 0.5648], ["O", 0.3064, 0.8629, 0.6172], ["Zr", 0.4752, 0.1404, 0.8403], ["Zr", 0.7355, 0.0497, 0.9707], ["O", 0.1692, 0.6842, 0.524], ["O", 0.5255, 0.9312, 0.5329], ["O", 0.4925, 0.2455, 0.9953], ["O", 0.1486, 0.3662, 0.4803], ["O", 0.7725, 0.9361, 0.8369], ["O", 0.8276, 0.4081, 0.9434], ["Y", 0.8811, 0.8926, 0.5288], ["Zr", 0.9816, 0.1302, 0.6621], ["Zr", 0.2398, 0.3512, 0.6448], ["O", 0.2716, 0.03, 0.4011], ["O", 0.9029, 0.9772, 0.0438], ["O", 0.3722, 0.462, 0.6021], ["O", 0.2696, 0.7955, 0.312], ["O", 0.8724, 0.2779, 0.7009], ["O", 0.053, 0.0203, 0.8087], ["O", 0.3192, 0.5266, 0.0794], ["O", 0.5523, 0.246, 0.4802], ["O", 0.3195, 0.2675, 0.3004], ["O", 0.9438, 0.7746, 0.685], ["Zr", 0.4881, 0.6543, 0.9383], ["Y", 0.0785, 0.6427, 0.3394], ["Y", 0.9558, 0.3669, 0.4114], ["Zr", 0.1938, 0.8716, 0.4645], ["O", 0.3436, 0.2849, 0.8096], ["O", 0.6194, 0.723, 0.0504], ["O", 0.5501, 0.1112, 0.6781], ["O", 0.511, 0.0758, 0.318], ["O", 0.7867, 0.1939, 0.0973], ["O", 0.8931, 0.0666, 0.2838], ["Y", 0.7709, 0.582, 0.5974], ["Y", 0.3482, 0.6557, 0.6531], ["O", 0.5285, 0.7773, 0.2611], ["Y", 0.183, 0.4044, 0.1832], ["O", 0.1336, 0.4762, 0.7329], ["Zr", 0.705, 0.2435, 0.6047], ["Zr", 0.1844, 0.1927, 0.4097], ["O", 0.68, 0.9765, 0.1398], ["O", 0.5565, 0.9812, 0.9227], ["O", 0.3406, 0.5664, 0.8549], ["O", 0.6582, 0.4222, 0.608]]}, "notes_on_the_results": {"known_limit": "Against 12 measured cases on GaN and SiC, ten of this method's conduction edges were within about 0.8 eV, as often high as low. MgO's was about 3 eV too low, and that of an oxide of Al and Ti 1.5 eV too high. So a change in the barrier for electrons between insulators was no better than predicting none. "}, "run_times": ["r²SCAN and HSE06 on the channel's crystal in our DFT code (4 atoms): 11 s on 16 vCPUs (Intel Xeon).", "melt, quench and vibrations of the glass with PET-MAD, 6 runs (98 atoms): 1,517 to 1,562 s each on 4 vCPUs (AMD EPYC).", "r²SCAN relaxation of the glass in our DFT code, 6 runs (98 atoms): 111 to 409 s each on 16 vCPUs (AMD EPYC).", "levels of the glass in our DFT code, once with HSE06 and twice with dielectric-dependent PBE0, 6 runs (98 atoms): 197 to 481 s each on 16 vCPUs (AMD EPYC, Intel Xeon).", "melt and quench of the insulator on the channel with PET-MAD, 10 runs (275 atoms): 709 to 1,829 s each on 16 vCPUs (AMD EPYC, Intel Xeon).", "r²SCAN relaxation of the stack in our DFT code, 10 runs (365 atoms): 313 to 678 s each on 16 vCPUs (AMD EPYC, Intel Xeon)."]}